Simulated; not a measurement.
{"formula": "LiNbS2", "space_group": "P6_3/mmc", "property": "relaxed structure and formation energy", "method": {"name": "r²SCAN", "program": "dft", "known_error": "On compounds other than oxides and halides in our tests, it missed measured formation enthalpies by 0.06 eV per atom and volumes by 1.6% on average. Its competing phases and elements may have used any of our builds. Put on one zero, their energies agreed within 0.13 meV per atom in nine of ten, but about one magnetic run in fifty ended in another state."}, "notes": ["A learned potential took the relaxation's first steps, and DFT finished it. No distortion of lower symmetry was looked for, except any that an order of spins or orbitals brings, so the crystal may be unstable against one.", "The hull is built from a list of measured and predicted phases of these elements, in the same method. Most of those were relaxed by a learned potential and then loosely by DFT, which in a few left the potential's cell as it was.", "In our tests the cohesive energies of 22 transition metals missed by 0.4 eV per atom on average, and a compound carries its elements' errors in proportion.", "The formation energy is relative to bcc Li, bcc Nb and orthorhombic S₈.", "Our list of phases has no other structure of this formula, so none was compared."], "values": {"formation_energy_eV_per_atom": -1.504, "energy_above_hull_meV_per_atom": 0, "cohesive_energy_eV_per_atom": 4.98, "band_gap_eV": 0.82, "gap_is_direct": false, "least_direct_gap_eV": 1.67, "density_g_per_cm3": 4.29, "volume_Å3_per_atom": 15.85, "magnetic_order": "none", "dimensions_of_bonding": 3, "is_polar": false, "nearest_neighbours_Å": {"Nb–S": 2.5, "Li–S": 2.55}, "neighbours": {"Li": "6 S at 2.55 Å [LiS₆ octahedron, angles 83 to 97°]", "Nb": "6 S at 2.50 Å, 2 Li at 3.22 Å and 6 Nb at 3.37 Å [NbS₆ trigonal prism]", "S": "3 Nb at 2.50 Å and 3 Li at 2.55 Å"}, "shortest_distances_of_other_pairs_Å": {"Li–Li": 3.37}, "lowest_mixture_of_other_formulas": [{"formula": "Li5Nb7S14", "space_group": "C2/c", "share_of_atoms": 0.825, "formation_energy_eV_per_atom": -1.468, "structure_is_from": "the Materials Project"}, {"formula": "Li2S", "space_group": "Fm-3m", "share_of_atoms": 0.137, "formation_energy_eV_per_atom": -1.511, "structure_is_from": "the Materials Project"}, {"formula": "Nb14S5", "space_group": "Pnma", "share_of_atoms": 0.038, "formation_energy_eV_per_atom": -0.649, "structure_is_from": "the Materials Project"}], "energy_above_that_mixture_meV_per_atom": -61}, "measured": ["Measured at an unlisted temperature: a = 3.331 Å and c = 12.900 Å (Omloo and Jellinek, Journal of the Less-Common Metals 20, 121, 1970; COD 1538423). The relaxed volume is 2.3% larger. In the measured cell, the relaxed fractional coordinates put every atom within 0.01 Å of its measured place.", "Measured: volume 15.49 Å³/atom (diffraction)."], "structure": {"cell": {"a": 3.371, "c": 12.891}, "sites": [["Li", "2a", 0, 0, 0], ["Nb", "2b", 0, 0, 0.25], ["S", "4f", "1/3", "2/3", 0.1281]], "relaxed_in": "r²SCAN", "before_relaxation": {"source": "a measured one from the Crystallography Open Database", "space_group": "P6_3/mmc", "cell": {"a": 3.331, "c": 12.9}, "sites": [["Li", "2a", 0, 0, 0], ["Nb", "2b", 0, 0, 0.25], ["S", "4f", "1/3", "2/3", 0.128]]}}, "notes_on_the_results": {"notes": ["Through its 6 S, Li shares faces with 2 Nb, edges with 6 Li, and corners with 12 Nb. Through its 6 S, Nb shares faces with 2 Li, edges with 6 Nb, and corners with 12 Li.", "The relaxed crystal is itself among the listed phases, one from the Materials Project, and the Materials Project or the COD lists a sample in its space group.", "No moments survive from a start with parallel spins.", "The band gap is indirect, from Γ to a point near k = (0.17, 0.17, 0). The least direct gap lies at a point near k = (0.04, 0.02, 0). Here k is in the reciprocal axes of the conventional cell.", "At its size, the gap in r²SCAN is typically 20 to 40% too narrow, by our tests, and can be under half the real one."]}, "run_times": {"relaxation_and_ground_state": ["r²SCAN single point, 3 runs (8 atoms): from 6 s (363 k-points) to 8 s (576 k-points) on 4 vCPUs (AMD EPYC), summing to 21 s.", "r²SCAN relaxation (8 atoms, 243 k-points, 6 steps): 9 s on 4 vCPUs (AMD EPYC).", "r²SCAN single point with band energies, 3 runs (8 atoms, 243 k-points): from 4 s (bands at 37 k-points) to 9 s (bands at 109 k-points) on 4 vCPUs (AMD EPYC), summing to 18 s.", "Together these used 3.2 vCPU-minutes."]}}